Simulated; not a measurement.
{"formula": "NaCa2Si3O8(OH)", "space_group": "P-1", "property": "point defect", "of": {"defect": "interstitial O"}, "method": {"name": "HSE06 supercell at one k-point, with the atoms held where r²SCAN left them after a search in PBEsol, and corrected for its size", "program": "VASP 6.6.1, with our DFT code for the band gap and the permittivities, and pydefect 0.10.1 for the correction"}, "notes": ["Charges from +2 to −2 were calculated, in a supercell of 96 atoms whose images lie 10.0 Å apart. There, at one mean-value k-point, away from Γ, VASP relaxed 16 defect structures with PBEsol, and then, with r²SCAN, the best at each charge that the defect held. A relaxation stops, often at its first step in the second functional, once it is predicted to gain under 4 meV more in the first or 8 meV in the second, and that gain is counted. One that runs out of steps may have up to 50 meV left. The size correction (after Kumagai and Oba) uses a static permittivity of 5.9 to 8.0 by axis.", "Each charge's spin was chosen at a k-point that splits degenerate levels, and in PBEsol unless another came close there, so a higher one may be the true one. Only its likeliest places were calculated, so a lower one may have been missed. Only the nearest neighbours are listed, so longer bonds may be left out.", "The remaining notes are on the crystal's structure and ground state.", "The gap in r²SCAN is typically 20 to 30% too narrow, by our tests."], "caution": "Some of these results are doubtful; see the notes after them.", "structure": {"cell": {"a": 7.027, "b": 7.033, "c": 7.971, "alpha": 102.44, "beta": 95.27, "gamma": 90.71}, "sites": [["Na", "2i", 0.1579, 0.2444, 0.4459], ["Ca", "2i", 0.3572, 0.9049, 0.1441], ["Ca", "2i", 0.3588, 0.4159, 0.1528], ["H", "2i", 0.032, 0.1354, 0.1639], ["Si", "2i", 0.1536, 0.5466, 0.784], ["Si", "2i", 0.1637, 0.0989, 0.7797], ["Si", "2i", 0.3552, 0.7645, 0.5486], ["O", "2i", 0.0405, 0.9946, 0.1858], ["O", "2i", 0.0431, 0.3464, 0.1808], ["O", "2i", 0.1137, 0.3085, 0.7346], ["O", "2i", 0.2256, 0.5895, 0.6022], ["O", "2i", 0.2263, 0.9644, 0.5986], ["O", "2i", 0.3224, 0.6038, 0.9388], ["O", "2i", 0.3267, 0.1125, 0.936], ["O", "2i", 0.3746, 0.7132, 0.3458], ["O", "2i", 0.4461, 0.2028, 0.3296]], "relaxed_in": "r²SCAN", "starting_structure": "a measured one from the Crystallography Open Database"}, "values": {"host_band_gap_eV": 6.76, "stable_charges": [2, 1, 0, -2], "transition_levels": [{"charges": "+2/+1", "above_valence_band_eV": 0.29, "below_conduction_band_eV": 6.47}, {"charges": "+1/0", "above_valence_band_eV": 1.1, "below_conduction_band_eV": 5.66}, {"charges": "0/-2", "above_valence_band_eV": 3.42, "below_conduction_band_eV": 3.34}]}, "ground_state": {"method": "r²SCAN", "program": "our DFT code", "energy_above_hull_meV_per_atom": 0, "magnetic_order": "none"}, "notes_on_the_results": {"notes": ["VASP then ran HSE06 on five of the defect's structures and on the perfect cell, with the atoms held. Those are the states that were stable in r²SCAN or might become so, and the hybrid hasn't tested any other charge. The valence-band top is the perfect cell's highest level, moved by r²SCAN's step from its k-point to the true top, and the gap of 6.8 eV is HSE06's by our DFT code.", "As the Fermi level rises through the gap, the defect's charge goes from +2 to +1, then 0, then −2. (+2/+1) lies 0.29 eV above the valence-band top and 6.47 eV below the conduction-band bottom. (+1/0) lies 1.10 eV above the valence-band top and 5.66 eV below the conduction-band bottom. (0/−2) lies 3.42 eV above the valence-band top and 3.34 eV below the conduction-band bottom. It takes more than one electron at once (negative U), and there the charge −1 lies 0.40 eV higher.", "Counting from the valence-band top, the study from r²SCAN's energies, in the same gap, has (+2/+1) at 0.19 eV; (+1/0) at 1.10 eV; (0/−2) at 3.36 eV.", "At a charge of −2, it has 2 Si at 1.76 Å and 1 Ca at 2.55 Å. At a charge of 0, it has 1 O at 1.50 Å. At a charge of +1, with one unpaired electron and 92% of the atoms' spin on two O, it has 1 O at 1.37 Å. At a charge of +2, it has 2 O at 1.45 to 1.51 Å, and one H atom has moved 1.1 Å away from it.", "At a charge of +1, HSE06 leaves a force of 1.7 eV/Å, net of any in the perfect cell, on an atom, so that state might gain up to some tenths of an eV by relaxing.", "That near the valence-band top, and at so high a charge, (+2/+1) may not lie in the gap at all, given the error of the correction for the cell's size.", "In the study in r²SCAN, the last hole at a charge of +2 and +1 is bound hardly more deeply, if at all, than one that traps itself in the perfect crystal, which gains 1.15 eV with its self-interaction avoided. So it may belong or pass to the host, and those charges may not be stable. HSE06 often makes so wide a gap too narrow, by a few tenths of an eV or, in the widest, by over 2 eV, so levels may lie further from one edge or both than is given, and one just inside the true gap may be missed."], "on_the_method": {"known_error": "This sort of defect wasn't checked systematically, but donors' levels deeper than 0.1 eV were 0.3 eV from measured ones on average, and anion vacancies' 0.5 eV."}}, "run_times": {"this_property": ["Our DFT code, r²SCAN single point (32 atoms, 24 k-points): 13 s on 4 vCPUs (Intel Xeon 6975P-C).", "Our DFT code, HSE06 single point with band energies (32 atoms, 18 k-points, bands at 3 k-points): 2.7 min on 16 vCPUs (AMD EPYC).", "Our DFT code, r²SCAN single point with band energies (32 atoms, 48 k-points, bands at 4 k-points): 10 s on 16 vCPUs (AMD EPYC).", "Our DFT code, r²SCAN DFPT Γ-point phonons, permittivity and Born charges with their ground state (32 atoms, 24 k-points, further k-points of its own for the field's response): 69 s on 16 vCPUs (AMD EPYC).", "pydefect, finite-size charge corrections, 19 runs: 2 to 3 s each on 4 vCPUs, summing to 46 s.", "Its runs, timed or not, include those on the perfect crystal, and the semilocal search for the defect's structures."]}}